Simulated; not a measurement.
{"material": "amorphous Nb₃₅Al₇Te₅₈ oxide", "nominal_atomic_percent": {"Al": 2.23, "Nb": 11.15, "O": 68.15, "Te": 18.47}, "how_its_cells_were_made": "The learned potential PET-MAD-S 1.6 cooled 6 melts of about 102 atoms (starting temperature 3200 to 3600 K) at 70 to 78 K/ps, with its pressure corrected to DFT's, to 45% of their starting temperature, and then to 300 K in a few ps. VASP, in r²SCAN+rVV10 without spin, then relaxed each glass's atoms and volume at 0 K. Springs kept the hot anions from pairing. So fast a quench leaves more disorder than a real glass has, and the composition may really crystallise or unmix.", "cells": 6, "density": {"method": "The volume that VASP's r²SCAN+rVV10 gave after the learned potential's quench.", "known_error": "It was 4% from the measured density (root mean square) in 45 oxide glasses and dense films.", "g_per_cm3": 4.97}, "thermal_conductivity": {"method": "Calculated by the harmonic theory of Allen and Feldman, in r²SCAN+rVV10 without spin, by our plane-wave PAW DFT code. That relaxed each cell's atoms again at its volume, to 0.003 eV/Å, and found its force constants by perturbation theory, at 500 eV and Γ. They were interpolated to 4×4×4 wavevectors, with the long-ranged forces of the Born charges. A mode's diffusivity sums its couplings to the others by the heat flux, and we gave that sum's delta function a Gaussian's standard deviation of 0.97 to 1 meV, which is four spacings of the lower half of the modes. The modes have Bose–Einstein statistics, and the structure is frozen at every temperature. Anharmonicity, the long free paths of sound waves, any electrons' heat and a film's interfaces are left out.", "known_error": "It usually reads low, and it failed its check on films. For about 55 bulk oxide glasses at room temperature, it gave a median 0.8 of the measured value, and 0.65 to 1.1 for eight in ten. About a quarter of those were measured as diffusivities, which we multiplied by our own heat capacities. For 19 oxide and nitride films the median was 0.8 too, but that range was 0.5 to 1.6, and it predicted the changes between one laboratory's films no better than assuming none. In–Zn and In–Ga–Zn oxides read 0.45 to 0.75, and no oxide of Hf or Zr could be checked. Other temperatures are nearly unchecked, and the cold values can be much lower still, as Si₃N₄'s was at 100 K.", "numerical_tests": "In tests on three to fourteen oxide cells each, other k-points, a higher cutoff or HSE06 moved the value at 300 K by under 2%. Twice the atoms moved Al₂O₃'s by 2%, and SiO₂'s by −1 ± 8%. VASP's force constants, with our own sum, agreed within 3% in two cells.", "cautions": ["Some of these results are doubtful; see the notes after them."], "at_300_k_w_per_m_k": 0.589, "its_standard_error_over_the_cells": 0.01, "by_cell_at_300_k_w_per_m_k": {"1": 0.625, "2": 0.567, "3": 0.632, "4": 0.572, "5": 0.552, "6": 0.585}, "thermal_diffusivity_at_300_k_mm2_per_s": 0.285, "by_temperature_w_per_m_k": {"100 K": 0.315, "150 K": 0.42, "200 K": 0.495, "250 K": 0.549, "300 K": 0.589, "400 K": 0.64, "500 K": 0.67, "600 K": 0.688}, "notes_on_the_results": {"cautions": ["In cell 3, some interpolated modes away from Γ are imaginary, and are left out."]}}, "minimum_thermal_conductivity": {"method": "Cahill and Pohl's formula, for comparison, with the speeds of sound from Voigt's averages of VASP's r²SCAN+rVV10 elastic constants. For those a learned potential proposed how the ions follow a strain.", "known_error": "For about 75 oxides and nitrides, the value at 300 K was a median 1.0 times the measured one, and 0.7 to 1.6 for eight in ten. Such cells' Young's moduli average about a fifth under the measured ones, so the speeds are probably a tenth low.", "longitudinal_and_transverse_speeds_km_per_s": [3.58, 2.07], "at_300_k_w_per_m_k": 0.66, "at_high_temperature_w_per_m_k": 0.7}, "thermodynamics": {"method": "Our harmonic sums over the same r²SCAN+rVV10 modes of our DFT code, at constant volume.", "known_error": "They weren't checked against measurements. They leave out anharmonicity, expansion, the glass transition and the configurational entropy.", "heat_capacity_j_per_g_k": {"100 K": 0.189, "150 K": 0.272, "200 K": 0.334, "250 K": 0.381, "300 K": 0.416, "400 K": 0.462, "500 K": 0.489, "600 K": 0.505}, "vibrational_entropy_at_300_k_j_per_k_and_mole_of_atoms": 21.7, "zero_point_energy_mev_per_atom": 67.4}, "vibrations": {"method": "Our sums over the same harmonic r²SCAN+rVV10 modes and Allen–Feldman diffusivities of our DFT code, with the cells pooled. A participation ratio is 1 where all atoms share a mode's energy equally.", "known_error": "They weren't checked against measurements. In four cells of various glasses, VASP's wavenumbers agreed within about 5 cm⁻¹ (root mean square). So small a cell describes the lowest band poorly, and overstates a localised mode's participation ratio.", "columns": ["per cent of the modes", "their mean diffusivity in mm²/s", "per cent of the conductivity at 300 K", "their mean participation ratio at Γ", "per cent of the infrared intensity at Γ, by the Born charges of every cell"], "by_wavenumber_per_cm": {"0 to 50": [3.7, 0.572, 9.8, 0.23, 0.5], "50 to 100": [9.1, 0.379, 15.8, 0.28, 1.5], "100 to 150": [8.6, 0.305, 11.8, 0.36, 2.9], "150 to 200": [9.7, 0.284, 12.0, 0.41, 4.9], "200 to 250": [9.0, 0.277, 10.5, 0.42, 5.6], "250 to 300": [8.6, 0.278, 9.6, 0.4, 7.9], "300 to 350": [7.5, 0.262, 7.5, 0.38, 7.4], "350 to 400": [6.5, 0.22, 5.1, 0.32, 6.6], "400 to 450": [5.4, 0.207, 3.7, 0.25, 5.8], "450 to 500": [4.4, 0.163, 2.2, 0.17, 5.3], "500 to 550": [3.9, 0.15, 1.7, 0.15, 6.9], "550 to 600": [3.5, 0.209, 1.8, 0.15, 11.1], "600 to 650": [4.3, 0.231, 2.3, 0.2, 11.3], "650 to 700": [3.9, 0.243, 1.9, 0.21, 8.3], "700 to 750": [2.9, 0.291, 1.6, 0.18, 4.1], "750 to 800": [2.8, 0.299, 1.4, 0.19, 4.1], "800 to 850": [2.5, 0.25, 0.9, 0.15, 2.8], "850 to 900": [2.0, 0.139, 0.4, 0.1, 1.5], "900 to 950": [1.1, 0.067, 0.1, 0.07, 1.0], "950 to 1000": [0.5, 0.031, 0.0, 0.03, 0.5]}}, "dielectric_response": {"method": "Perturbation theory in r²SCAN+rVV10 by our DFT code, on a shifted 2×2×2 mesh, with the ions' part from the harmonic modes at Γ. One soft mode can dominate that part in a cell, so these are medians over every cell.", "known_error": "These weren't themselves checked against measurements. In 356 oxide cells both constants were a median 2% above those of a method in VASP, whose static constant erred by about 25% against measured oxides. That one was 1.6 to 1.8 times too high for five of nine films with much La or Zr, and only 0.4 to 0.6 of the four highest measured constants, those of Nb₂O₅, SrTa₂O₆, LaLuO₃ and a bismuth borate.", "electronic_dielectric_constant": 4.43, "static_dielectric_constant": 23.0, "mean_born_charges_e": {"Al": 3.45, "Nb": 6.11, "O": -2.3, "Te": 4.35}}, "run_times": ["r²SCAN+rVV10 relaxation, perturbation theory with a field and Allen–Feldman sums in our DFT code, 6 runs (98 to 104 atoms): 638 to 905 s each on 16 vCPUs (AMD EPYC)."]}